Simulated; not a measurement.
{"series": "Exchange of hydroxide, oxide or water for C₅H₂F₆O₂, to give M(IV) with 1 × hexafluoroacetylacetonate, at a net charge of 0", "what_changes": "the element M", "about": "These values are gathered from the members' own records, and the series may have further members that aren't given here. A pair of members is compared in the methods that have both. The methods disagree on it if two put it in opposite orders, each by more than any stated margin, and it's otherwise too close to tell if one is within that margin. Signs are counted likewise. A percentage is null where the mean size is within the margin. Agreement between methods doesn't show that they're right.", "quantities": [{"quantity": "log₁₀ K of exchange, with 12 outer waters", "methods_and_checks": ["Single points in def2-TZVPD and SMD water, with any CCSD(T) in a local approximation (DLPNO) and near its basis limit, on B3LYP-D4's structures and vibrations of the lowest forms that a learned potential proposed, at 25 °C. Any CCSD(T) has ωB97M-V's outer waters. All methods share their arrangements, which scatter by about 6 kJ/mol a solute, so small differences between members may be chance. We found too few measured constants of this sort to check it. As a rough guide, this is the check of our binding constants. Against 553 binding constants that were measured, or follow from measured constants, ωB97M-V's values with 12 outer waters were 2.5 powers of ten off on average (50% of their mean size), with a mean error of +1.8."], "members": [{"member": "Ti", "note": "[Ti(OH)₄(H₂O)₂] + C₅H₂F₆O₂ ⇌ [Ti(C₅HF₆O₂)(OH)₃(H₂O)] + 2 H₂O.", "ωB97M-V": 14.3, "PBE0-D3(BJ)": 14.9, "r²SCAN-D4": 14.5}, {"member": "Zr", "note": "[Zr(OH)₄(H₂O)₂] + C₅H₂F₆O₂ ⇌ [Zr(C₅HF₆O₂)(OH)₃(H₂O)] + 2 H₂O.", "ωB97M-V": 9.9, "PBE0-D3(BJ)": 11.0, "r²SCAN-D4": 10.1}, {"member": "Hf", "note": "[Hf(OH)₄(H₂O)₂] + C₅H₂F₆O₂ ⇌ [Hf(C₅HF₆O₂)(OH)₃(H₂O)] + 2 H₂O.", "ωB97M-V": 9.8, "PBE0-D3(BJ)": 11.7, "r²SCAN-D4": 10.5}], "agreement": {"margin": 0.5, "all methods": {"on_each_member's_sign": {"agree": 3, "disagree": 0}, "on_each_pair's_order": {"agree": 2, "disagree": 0, "too_close_to_tell": 1}}, "PBE0-D3(BJ) against ωB97M-V": {"on_each_member's_sign": {"agree": 3, "disagree": 0}, "on_each_pair's_order": {"agree": 2, "disagree": 0, "too_close_to_tell": 1}, "mean_difference": 1.2, "mean_absolute_difference_as_percent_of_the_mean_size": 10.6, "mean_absolute_difference_in_changes_between_members_as_percent_of_their_mean_size": 28.9}, "r²SCAN-D4 against ωB97M-V": {"on_each_member's_sign": {"agree": 3, "disagree": 0}, "on_each_pair's_order": {"agree": 2, "disagree": 0, "too_close_to_tell": 1}, "mean_difference": 0.367, "mean_absolute_difference_as_percent_of_the_mean_size": 3.2, "mean_absolute_difference_in_changes_between_members_as_percent_of_their_mean_size": 11.1}}}, {"quantity": "log₁₀ K of exchange, with no outer waters", "methods_and_checks": ["Single points in def2-TZVPD and SMD water, with any CCSD(T) in a local approximation (DLPNO) and near its basis limit, on B3LYP-D4's structures and vibrations of the lowest forms that a learned potential proposed, at 25 °C. Each species' form was chosen by ωB97M-V, allowing for outer waters, and so needn't be its lowest without them, or in another method. We found too few measured constants of this sort to check it. As a rough guide, this is the check of our binding constants. Against 553 binding constants that were measured, or follow from measured constants, ωB97M-V's values with no outer waters were 9.3 powers of ten off on average (185% of their mean size), with a mean error of +9.3."], "members": [{"member": "Ti", "note": "[Ti(OH)₄(H₂O)₂] + C₅H₂F₆O₂ ⇌ [Ti(C₅HF₆O₂)(OH)₃(H₂O)] + 2 H₂O.", "ωB97M-V": 11.2, "PBE0-D3(BJ)": 11.3, "r²SCAN-D4": 11.1, "LC-ωPBE-D3(BJ)": 11.6}, {"member": "Zr", "note": "[Zr(OH)₄(H₂O)₂] + C₅H₂F₆O₂ ⇌ [Zr(C₅HF₆O₂)(OH)₃(H₂O)] + 2 H₂O.", "ωB97M-V": 10.7, "PBE0-D3(BJ)": 11.0, "r²SCAN-D4": 10.8, "LC-ωPBE-D3(BJ)": 11.1}, {"member": "Hf", "note": "[Hf(OH)₄(H₂O)₂] + C₅H₂F₆O₂ ⇌ [Hf(C₅HF₆O₂)(OH)₃(H₂O)] + 2 H₂O.", "ωB97M-V": 10.6, "PBE0-D3(BJ)": 10.7, "r²SCAN-D4": 10.4, "LC-ωPBE-D3(BJ)": 10.8}], "agreement": {"margin": 0.5, "all methods": {"on_each_member's_sign": {"agree": 3, "disagree": 0}, "on_each_pair's_order": {"agree": 1, "disagree": 0, "too_close_to_tell": 2}}, "PBE0-D3(BJ) against ωB97M-V": {"on_each_member's_sign": {"agree": 3, "disagree": 0}, "on_each_pair's_order": {"agree": 1, "disagree": 0, "too_close_to_tell": 2}, "mean_difference": 0.167, "mean_absolute_difference_as_percent_of_the_mean_size": 1.5, "mean_absolute_difference_in_changes_between_members_as_percent_of_their_mean_size": null}, "r²SCAN-D4 against ωB97M-V": {"on_each_member's_sign": {"agree": 3, "disagree": 0}, "on_each_pair's_order": {"agree": 1, "disagree": 0, "too_close_to_tell": 2}, "mean_difference": -0.0667, "mean_absolute_difference_as_percent_of_the_mean_size": 1.2, "mean_absolute_difference_in_changes_between_members_as_percent_of_their_mean_size": null}, "LC-ωPBE-D3(BJ) against ωB97M-V": {"on_each_member's_sign": {"agree": 3, "disagree": 0}, "on_each_pair's_order": {"agree": 1, "disagree": 0, "too_close_to_tell": 2}, "mean_difference": 0.333, "mean_absolute_difference_as_percent_of_the_mean_size": 3.1, "mean_absolute_difference_in_changes_between_members_as_percent_of_their_mean_size": null}}}, {"quantity": "the product's shortest bond from the centre to that ligand, in Å", "methods_and_checks": ["B3LYP-D4 in C-PCM water, with no outer waters. Each species' form was chosen by ωB97M-V, allowing for outer waters, and so needn't be its lowest without them, or in another method."], "members": [{"member": "Ti", "note": "In [Ti(C₅HF₆O₂)(OH)₃(H₂O)].", "B3LYP-D4": 2.098}, {"member": "Zr", "note": "In [Zr(C₅HF₆O₂)(OH)₃(H₂O)].", "B3LYP-D4": 2.239}, {"member": "Hf", "note": "In [Hf(C₅HF₆O₂)(OH)₃(H₂O)].", "B3LYP-D4": 2.218}]}]}